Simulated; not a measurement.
{"formula": "Rb2KCaBr5", "space_group": "Immm", "property": "refractive index and optical absorption", "method": {"name": "r²SCAN+rVV10 by independent particles, moved to HSE06's gap, without excitons, local fields, phonons or spin–orbit coupling", "program": "dft", "known_error": "In our tests on 54 crystals with direct gaps over 1.2 eV, it missed the refractive index measured below the gap by 3% on average, while Abbe numbers were about a quarter too high, and absorption near the edge was often only half the measured."}, "notes": ["The onsets rest on HSE06's gap, which is too narrow in such halides, and leave out excitons, which lower a real edge and so take back part of that error. In our tests on five, that gap lay from 1.5 eV under the measured edge of absorption to 0.3 above it.", "The remaining notes are on the crystal's structure and ground state.", "The gap of a halide in r²SCAN+rVV10 is typically 25 to 35% too narrow, by our tests."], "structure": {"cell": {"a": 5.447, "b": 7.842, "c": 16.343}, "sites": [["Rb", "4i", 0, 0, 0.2946], ["K", "2b", 0, 0.5, 0.5], ["Ca", "2d", 0.5, 0, 0.5], ["Br", "2c", 0.5, 0.5, 0], ["Br", "8l", 0, 0.2457, 0.1262]], "relaxed_in": "r²SCAN+rVV10", "starting_structure": "a calculated one from the Alexandria database"}, "values": {"refractive_index_at_long_wavelengths": 1.63, "electronic_permittivity": 2.66, "refractive_index_at_589_nm": 1.66, "refractive_index_at_589_nm_by_polarisation": {"along a": 1.66, "along b": 1.65, "along c": 1.66}, "birefringence_at_long_wavelengths": 0.013, "birefringence_at_589_nm": 0.015, "abbe_number": 34, "onset_of_direct_absorption_at_1_per_μm_eV": 5.1, "onset_above_band_gap_eV": 0.25, "onset_of_direct_absorption_at_10_per_μm_eV": 6.18, "direct_absorption_at_589_nm_per_μm": 0, "efficiency_of_an_ideal_solar_cell_0.5_μm_thick_by_direct_absorption_percent": 0.0}, "ground_state": {"method": "r²SCAN+rVV10", "program": "dft", "energy_above_hull_meV_per_atom": 77, "magnetic_order": "none"}, "notes_on_the_results": {"notes": ["Every transition is moved up by 0.63 eV, which makes the least direct gap 4.88 eV, as in HSE06. The band gap in HSE06 is 4.85 eV, and without phonons nothing is absorbed between the two.", "The transition across r²SCAN+rVV10's least direct gap, at Γ, is allowed: its Kane energy 2|p|²/m is 1.13 eV, as a mean over polarisations (0.00 along a, 3.4 along b and 0.00 along c). That is summed over the 2 transitions within about 0.03 eV of the lowest.", "Some polarisation reaches 1 per μm at 4.91 eV, and at 5.47 eV all of them do, a spread of 0.56 eV. By axis, it is first reached at 5.47 eV along a, 4.91 eV along b and 5.35 eV along c.", "Up to 12 eV, the mean ε₂, smoothed by 0.1 eV, has peaks of 3.1 at 7.0 eV and 3.5 at 9.0 eV."]}, "run_times": {"this_property": ["HSE06 single point with band energies (9 atoms, 16 k-points, bands at 2 k-points): 13 s on 16 vCPUs (Intel Xeon).", "r²SCAN+rVV10 single point with independent-particle optics (9 atoms, 48 k-points, 100 bands, k·p interpolation between the k-points): 56 s on 4 vCPUs (Intel Xeon).", "r²SCAN+rVV10 single point with independent-particle optics (9 atoms, 48 k-points, 1 k-point for the optics, 33 empty bands): 35 s on 4 vCPUs (Intel Xeon).", "Together these used 9.5 vCPU-minutes."]}}